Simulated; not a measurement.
{"formula": "Nb3AuC2", "space_group": "P6_3/mmc", "property": "relaxed structure and formation energy", "method": {"name": "r²SCAN", "program": "dft", "known_error": "On alloys and other crystals with few anions or none in our tests, it missed measured formation enthalpies by 0.05 eV per atom and volumes by 1.5% on average. Its competing phases and elements may have used any of our builds. Put on one zero, their energies agreed within 0.13 meV per atom in nine of ten, but about one magnetic run in fifty ended in another state."}, "notes": ["A learned potential took the relaxation's first steps, and DFT finished it. No distortion of lower symmetry was looked for, except any that an order of spins or orbitals brings, so the crystal may be unstable against one.", "The values with spin–orbit coupling rest on a further run, with no atom moved. All the others leave it out.", "The hull is built from a list of measured and predicted phases of these elements, in the same method. Most of those were relaxed by a learned potential and then loosely by DFT, which in a few left the potential's cell as it was.", "In our tests the cohesive energies of 22 transition metals missed by 0.4 eV per atom on average, and a compound carries its elements' errors in proportion.", "The states at the Fermi level are averaged over about 0.1 eV.", "A label such as Nb1 counts that element's sites, in the structure's order.", "The formation energy is relative to bcc Nb, fcc Au and graphite.", "Our list of phases has no other structure of this formula, so none was compared."], "structure": {"cell": {"a": 3.212, "c": 18.593}, "sites": [["Nb", "2a", 0, 0, 0], ["Nb", "4f", "1/3", "2/3", 0.1296], ["Au", "2b", 0, 0, 0.25], ["C", "4f", "1/3", "2/3", 0.5724]], "relaxed_in": "r²SCAN", "before_relaxation": {"source": "a calculated one from the Open Quantum Materials Database", "space_group": "P6_3/mmc", "cell": {"a": 3.221, "c": 18.814}, "sites": [["Nb", "2a", 0, 0, 0], ["Nb", "4f", "1/3", "2/3", 0.1291], ["Au", "2b", 0, 0, 0.25], ["C", "4f", "1/3", "2/3", 0.5718]]}}, "values": {"formation_energy_eV_per_atom": -0.519, "energy_above_hull_meV_per_atom": 43, "cohesive_energy_eV_per_atom": 6.84, "band_gap_eV": 0.0, "states_at_fermi_level_per_eV_per_atom": 0.4, "unenhanced_sommerfeld_coefficient_mJ_per_K2_per_mol_of_atoms": 0.95, "density_g_per_cm3": 9.99, "volume_Å3_per_atom": 13.84, "magnetic_order": "none", "formation_energy_with_spin_orbit_eV_per_atom": -0.527, "band_gap_with_spin_orbit_eV": 0.0, "states_at_fermi_level_with_spin_orbit_per_eV_per_atom": 0.42, "dimensions_of_bonding": 3, "is_polar": false, "nearest_neighbours_Å": {"Nb–C": 2.14, "Nb–Au": 2.91}, "neighbours": {"Nb1": "6 C at 2.29 Å and 12 Nb (6 at 3.04 and 6 at 3.21 Å) [NbC₆ octahedron]", "Nb2": "3 C at 2.14 Å, 3 Au at 2.91 Å and 9 Nb (3 at 3.04 and 6 at 3.21 Å)", "Au": "6 Nb at 2.91 Å and 6 Au at 3.21 Å [anticuboctahedron]", "C": "6 Nb (3 at 2.14 and 3 at 2.29 Å) [CNb₆ octahedron, angles 87 to 97°]"}, "lowest_mixture_of_other_formulas": [{"formula": "Nb6C5", "space_group": "P3_112", "share_of_atoms": 0.611, "formation_energy_eV_per_atom": -0.702, "structure_is_by_analogy": true}, {"formula": "Nb2AuC", "space_group": "P6_3/mmc", "share_of_atoms": 0.222, "formation_energy_eV_per_atom": -0.472, "structure_is_from": "our own calculations"}, {"formula": "NbAu2", "space_group": "P6/mmm", "share_of_atoms": 0.167, "formation_energy_eV_per_atom": -0.168, "structure_is_from": "the Materials Project"}], "energy_above_that_mixture_meV_per_atom": 43}, "notes_on_the_results": {"notes": ["Through its 6 C, Nb1 shares edges with 12 Nb, and corners with 6 Nb (Nb–C–Nb 174°). Through its 3 C, Nb2 shares edges with 3 Nb, and corners with 9 Nb (Nb–C–Nb 97 to 174°). That count leaves out Au.", "No lower state came from starting with parallel or opposed spins."]}, "run_times": {"relaxation_and_ground_state": ["The learned potential PET-MAD, first guess at the structure, which DFT may not use (12 atoms): 11 s on 4 vCPUs (AMD EPYC).", "r²SCAN single point, 10 runs (12 atoms): from 11 s (242 k-points, light settings) to 22 s (242 k-points, spin-polarised, light settings) on 4 vCPUs (AMD EPYC), summing to 2.6 min.", "r²SCAN single point, 2 runs (24 atoms, 144 k-points, spin-polarised, light settings): 21 to 22 s each on 16 vCPUs (AMD EPYC).", "r²SCAN relaxation (12 atoms, 288 k-points, 7 steps): 11 s on 16 vCPUs (AMD EPYC).", "r²SCAN single point with band energies (12 atoms, 432 k-points, bands at 138 k-points): 10 s on 16 vCPUs (AMD EPYC).", "r²SCAN single point with density of states (12 atoms, 162 k-points, 1,296-point k-mesh for the density of states): 21 s on 4 vCPUs (AMD EPYC).", "r²SCAN+SOC single point with density of states (12 atoms, 162 k-points, 1,296-point k-mesh for the density of states): 22 s on 16 vCPUs (AMD EPYC).", "Together these used 35 vCPU-minutes."]}}